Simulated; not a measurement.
{"formula": "Am4O3Br4", "space_group": "Pmm2", "property": "plasma frequency and Fermi velocity", "method": {"name": "r²SCAN+rVV10", "program": "The DFT code and BoltzTraP2 26.3.1", "known_error": "In our tests on 28 metals, its plasma frequencies missed the measured ones by 13% in the median and were mostly too high, most of all in the magnets Fe and FeSn, at 1.7 and 2.6 times the measured."}, "notes": ["BoltzTraP2 interpolated the bands from 380 irreducible k-points. The sums over the Fermi surface are at 300 K, without spin–orbit coupling. The plasma frequency is Drude's, unscreened. All electrons are taken to have one mean free path λ, which isn't calculated. Correlations that make electrons heavier are left out.", "In reality an actinide's 5f bands are much changed by spin–orbit coupling and by correlation, which are left out, so these figures are only a rough guide wherever those bands reach the Fermi level.", "These are the figures of the magnetic order that is given, and can change much with that order.", "The remaining notes are on the crystal's structure and ground state.", "Nearly all the compounds of Am from which the hull is built are copies of like elements' compounds, so a missing competing phase is likelier than usual.", "A partly filled 5f shell has several states in r²SCAN, and a calculation can end in one that is up to 0.1 eV per atom above the lowest, with another gap and another ranking of the magnetic orders. In our tests, r²SCAN's volumes for metals with moments on americium ran from 4 to 15% too large. In our tests against measurement, r²SCAN bound trivalent americium too weakly, by about 0.8 eV for each Am atom, and tetravalent by 0.4. So it can make americium divalent where it really isn't.", "The ground state's moments on americium are the spins alone, without the orbital moments that spin–orbit coupling brings. In trivalent americium, the usual kind, the orbital moment cancels the spin, so americium may really have no moment.", "DFT can miss strong correlation in the 5f bands of americium, so the real states at the Fermi level may be quite different.", "Without a U, r²SCAN+rVV10 can turn an insulating oxide or halide with moments into a metal.", "r²SCAN+rVV10 can give a metal moments that are too large, or that the real one lacks, and can choose the wrong order."], "caution": "Some of these results are doubtful; see the notes after them.", "structure": {"cell": {"a": 3.91, "b": 7.8, "c": 8.052}, "sites": [["Am", "1a", 0, 0, 0], ["Am", "1b", 0, 0.5, 0.0439], ["Am", "2h", 0.5, 0.2478, 0.6949], ["O", "1c", 0.5, 0, 0.8452], ["O", "2g", 0, 0.2777, 0.8563], ["Br", "1a", 0, 0, 0.5039], ["Br", "1b", 0, 0.5, 0.5023], ["Br", "2h", 0.5, 0.2478, 0.2002]], "relaxed_in": "r²SCAN+rVV10", "starting_structure": "a guess, made by putting other elements into another crystal's structure, with its cell estimated from like compounds, by learned potentials and a fit to DFT's volumes"}, "values": {"plasma_frequency_eV": 0.73, "rms_fermi_velocity_1e5_m_per_s": 0.86, "resistivity_times_mean_free_path_1e-16_ohm_m2": 86.8, "lowest_plasma_frequency_eV": 0.13, "highest_plasma_frequency_eV": 1.0, "resistivity_times_mean_free_path_along_best_axis_1e-16_ohm_m2": 50.6, "resistivity_times_mean_free_path_along_worst_axis_1e-16_ohm_m2": null, "spin_polarisation_of_current_percent": 100}, "ground_state": {"method": "r²SCAN+rVV10", "program": "dft", "energy_above_hull_meV_per_atom": 13, "magnetic_order": "ferromagnetic", "kind_of_order_is_decided_in_this_method": false}, "notes_on_the_results": {"notes": ["The plasma frequency is 1.00 eV along a, 0.75 along b and 0.13 along c, with a root mean square of 0.73.", "The resistivity times λ is 50.6 × 10⁻¹⁶ Ω m² along a, 70.5 along b and 1700 along c, with a harmonic mean of 86.8. A product of over 999 isn't given as a value, since it is only rough, and the k-mesh's noise can make it far too low.", "The mean plasma frequency is 0.73 eV for the majority spin and 0.00 eV for the minority spin, which add in squares. In these sums the two spins have 0.61 and 0.00 states per eV and atom. With one relaxation time, the current's spin polarisation is 100%, in favour of the majority spin.", "A plasma frequency under 0.2 eV may be mostly the k-mesh's noise.", "The remaining notes are on the crystal's structure and ground state.", "The magnetic order is undecided, since the lowest states are too close to rank with confidence.", "Spin–orbit coupling takes the ground state's density of states at the Fermi level from 0.63 to 0.92 per eV per atom. So large a change may come from a sharp peak, and is then unreliable."]}, "run_times": {"this_property": ["r²SCAN+rVV10 single point with band energies, 5 runs (11 atoms, 400 k-points, spin-polarised): from 2.2 min (bands at 63 k-points) to 8.4 min (bands at 320 k-points) on 16 vCPUs (Intel Xeon), summing to 24 min.", "BoltzTraP2, band interpolation and Boltzmann transport, 3 runs (11 atoms, 12 bands): from 4 s (380 irreducible k-points) to 6 s (63 irreducible k-points) on 4 vCPUs (AMD EPYC), summing to 15 s.", "Together these used 6.3 vCPU-hours."]}}